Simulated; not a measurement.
{"molecule": "Pt(acac)2", "what": "How bis(acetylacetonato)platinum ionises, takes up an electron and breaks into ions, in the gas", "formula": "C10H14O4Pt", "ligands": {"acac": "acetylacetonato"}, "about": "Each species is calculated as one molecule in vacuum, in its lowest form found. Molecules are chosen to fill series, and some have never been made.", "series": ["The ions of M(acac)2, in the gas", "The ions of Pt(acac)X, in the gas", "The ions of PtX2, in the gas", "The ions of PtH₂₋ₙ(acac)ₙ, in the gas", "The ions of PtF₂₋ₙ(acac)ₙ, in the gas", "The ions of Pt(OH)₂₋ₙ(acac)ₙ, in the gas", "Ions by the loss of acac from M(acac)2, in the gas", "Ions by the loss of X from Pt(acac)X, in the gas", "Ions by the loss of acac from Pt(acac)X, in the gas", "Ions by the loss of X from PtX2, in the gas"], "method": {"program": "PySCF 2.15.1, with density fitting. Our own code converges most of its orbitals, by direct minimisation, moves the atoms, and does some of its sums in a faster order.", "structures": "Relaxed in ωB97X-D3(BJ) and def2-TZVP (def2-SVP on C and H past 12 atoms), with core potentials beyond Kr, and with diffuse s and p functions for an anion. Differences of its forces gave the harmonic vibrations. Hirshfeld's charges and spins rest on spherical, spin-restricted Hartree–Fock atoms in their ground configurations, with fractional fillings.", "search": "A neutral's shapes, conformers and spins were searched with the learned potential OrbMol-v2, and then with DFT. Each ion was relaxed in its likely spins, first in def2-SVP, from the neutral's structure, from forms that the potential proposed and, with up to 8 atoms, from stretched and bent ones. It's the lowest form that any start reached, even if its bonds changed. Other isomers weren't searched for, and may lie lower.", "energies": "Differences of single points on those structures, with all electrons and scalar relativity (X2C), in x2c-TZVPPall with diffuse s, p and d functions (on H, x2c-TZVPall with a diffuse s). Each electronic state is the lowest found in ωB97X-D3(BJ), and the other methods start from it. Open shells are unrestricted, and so is a singlet where that was found to lower it. The main method is ωB97M-V, whose VV10 term is added after convergence, and B2GP-PLYP is a double hybrid. Each species has the spin that is lowest in ωB97M-V, unless all three other functionals put another lower. PBE0, and r²SCAN more so, tend to spread a hole or an extra electron too widely, which makes such ions too stable. An anion counts only if it holds its electron, in ωB97M-V and at its own structure, since the energy of one that doesn't depends on the basis.", "shared_terms": "Every method's value includes the same spin–orbit shift, from two-component X2C with Boettger's screening, in a split-valence basis, with 30% exact and 70% non-collinear Slater exchange, whose spin part is scaled where a transition metal's spin would otherwise change. In tests that scaling itself lowered a state by up to 0.14 eV (2% of an ionisation energy), and which states had it isn't recorded. The shift can also miss much of a degenerate level's lowering, which matters most in small radicals of heavy metals. Adiabatic values and thresholds are for 0 K, with the same unscaled zero-point energies. Vertical ones have none. An affinity is positive where the anion lies below the neutral.", "neutrals_whose_search_was_refined_in_PBE0-D3(BJ)_in_dft": ["Pt(acac)2", "Pt(acac)", "acac"]}, "checks_against_measurements": ["On 24 measured vertical ionisation energies of transition metals' compounds (d⁰ and d¹⁰ halides and oxides, metallocenes and two carbonyls), ωB97M-V is off by a mean of 0.22 eV (2.3%), which passes the limit of 5% that was set beforehand, as do its trends. It had no case like this one, so this counts as unchecked.", "On 23 measured adiabatic ionisation energies of transition metals' compounds (small oxides, carbonyls, Cp compounds and three monofluorides), ωB97M-V is off by a mean of 0.22 eV (2.9%), which passes the limit of 5% that was set beforehand, as do its trends. It had no case like this one, so this counts as unchecked.", "On 36 measured adiabatic electron affinities of transition metals' compounds (mostly oxides and carbonyls, with only two halides), ωB97M-V is off by a mean of 0.20 eV (9.8%), which passes the limit of 12% that was set beforehand, as do its trends. It had no case like this one, so this counts as unchecked.", "On 14 measured vertical detachment energies (two thirds of them of metal halides' closed-shell anions), ωB97M-V is off by a mean of 0.13 eV (2.7%), but that is too few to judge. It gave no value for 1 more. Its mean signed error is -2.0%, and its largest is 0.22 eV. Its differences between related molecules are 17% off, and 5 of the 5 that are clearly not zero have the right sign. The other methods' mean errors are PBE0-D3(BJ) 11.1% on 14, r²SCAN-D4 15.0% on 14, B2GP-PLYP-D3(BJ) 5.4% on 14, CCSD(T) 1.2% on 14.", "On 16 measured thresholds of dissociative ionisation (of halomethanes, three hydrides and three carbonyls), ωB97M-V is off by a mean of 0.25 eV (2.1%), which passes the limit of 3% that was set beforehand, as do its trends. It had no case like this one, so this counts as unchecked.", "Vertical affinities and the other thresholds have no check of their own."], "check_of_the_search": "120 of these molecules, of up to 25 atoms, were drawn at random and calculated again from other starts, with twice the search. Of 63 main-group ones, 59 kept their ionisation energies and adiabatic affinity within 0.05 eV (about 0.5% of an ionisation energy), and in 1 a value changed by over 0.2 eV or only one search found the ion. Of 57 with a transition metal, 54 kept their ionisation energies and adiabatic affinity within 0.05 eV (about 0.5% of an ionisation energy), and in none a value changed by over 0.2 eV or only one search found the ion.", "check_in_a_second_code": "Psi4 1.11 repeated ωB97M-V's single points for 56 small molecules drawn at random, from its own first guess and with no search for the electronic state. Of 99 adiabatic ionisation energies and affinities, 88 agree within 0.02 eV (about 0.2% of an ionisation energy, or 1% of an affinity), and 9 differ by over 0.1 eV. In 8 of those Psi4's total energies are the higher, as they would be if it stopped in a higher state. The median difference is 0.3 meV. ", "ionisation": {"vertical_ionisation_energy": {"eV": {"ωB97M-V": 7.69, "PBE0-D3(BJ)": 7.35, "r²SCAN-D4": 7.1, "B2GP-PLYP-D3(BJ)": 7.5}, "agreement": "They agree on its sign, and span 0.59 eV (8% of ωB97M-V's).", "of_which_eV": {"spin–orbit": -0.08}}, "adiabatic_ionisation_energy": {"eV": {"ωB97M-V": 7.47, "PBE0-D3(BJ)": 7.15, "r²SCAN-D4": 6.93, "B2GP-PLYP-D3(BJ)": 7.32}, "agreement": "They agree on its sign, and span 0.54 eV (7% of ωB97M-V's).", "of_which_eV": {"zero-point": -0.04, "spin–orbit": -0.11}}, "the_ion's_relaxation_from_the_neutral's_structure_in_ωB97M-V_eV": -0.16, "the_orbital_that_is_emptied_in_ωB97M-V": {"percent_on": {"Pt 5d": 47, "O 2p": 31, "C 2p": 21}, "rms_radius_Å": 2.1, "without_that_electron_it_is_a": "doublet"}}, "attachment": {"adiabatic_electron_affinity": {"eV": {"ωB97M-V": 0.02, "PBE0-D3(BJ)": 0.16, "r²SCAN-D4": 0.36, "B2GP-PLYP-D3(BJ)": -0.02}, "agreement": "They leave its sign open, as one is within 0.05 eV of zero, and span 0.38 eV.", "of_which_eV": {"zero-point": 0.12, "spin–orbit": 0.0}}, "anion's_vertical_detachment_energy": {"eV": {"ωB97M-V": 0.25, "PBE0-D3(BJ)": 0.39, "r²SCAN-D4": 0.51, "B2GP-PLYP-D3(BJ)": 0.19}, "agreement": "They agree on its sign, and span 0.32 eV (128% of ωB97M-V's).", "of_which_eV": {"spin–orbit": 0.0}}, "the_extra_electron's_orbital_in_the_relaxed_anion_in_ωB97M-V": {"percent_on": {"C 2p": 60, "O 2p": 24, "H 1s": 9, "beyond the free atoms' filled and partly filled shells": 5}, "rms_radius_Å": 2.1, "without_that_electron_it_is_a": "singlet"}, "notes": ["At the neutral's structure, Pt(acac)2⁻ isn't bound in these calculations, so no vertical affinity is given."]}, "breaking": {"a_threshold_is": "The least energy that an electron has to bring, for two parts at rest in their lowest forms. An ion can appear later than that, since no barrier or rate of breaking is calculated, and attachment happens only at the molecule's resonances, which aren't calculated either. A negative threshold means that the step gives out energy. To break a bond into neutrals or an ion pair, an electron usually has to excite the molecule first, which can take several eV more than the energy given. Only the breaks that are listed were calculated, and another, such as one within a ligand or the loss of H2 or HX, may need less.", "breaks": [{"parts": [{"species": "Pt(acac)", "name": "(acetylacetonato)platinum", "spins": {"Pt(acac)": "doublet", "Pt(acac)⁺": "singlet", "Pt(acac)⁻": "triplet"}, "in_ωB97M-V_eV": {"adiabatic ionisation energy": 7.06, "adiabatic electron affinity": 1.09}}, {"species": "acac", "name": "the neutral radical of the acetylacetonato ligand", "spins": {"acac": "doublet", "acac⁺": "singlet", "acac⁻": "singlet"}, "in_ωB97M-V_eV": {"adiabatic ionisation energy, to acac⁺ (rearranged)": 8.28, "adiabatic electron affinity": 2.71}, "notes": ["acac⁺ has 1 new O–C contact at a bonding distance (1.54 Å).", "In the search's def2-SVP, the lowest form with the neutral's bonds is a triplet 1.3 eV higher, which may not be a minimum."]}], "thresholds": [{"bond dissociation energy at 0 K": "Pt(acac)2 → Pt(acac) + acac", "eV": {"ωB97M-V": 4.74, "PBE0-D3(BJ)": 4.83, "r²SCAN-D4": 5.04, "B2GP-PLYP-D3(BJ)": 5.03}, "agreement": "They agree on its sign, and span 0.30 eV (6% of ωB97M-V's).", "of_which_eV": {"zero-point": -0.18, "spin–orbit": 0.05}}, {"dissociative ionisation": "e⁻ + Pt(acac)2 → Pt(acac)⁺ + acac + 2 e⁻", "eV": {"ωB97M-V": 11.8, "PBE0-D3(BJ)": 11.77, "r²SCAN-D4": 11.86, "B2GP-PLYP-D3(BJ)": 12.02}, "agreement": "They agree on its sign, and span 0.25 eV (2% of ωB97M-V's).", "of_which_eV": {"zero-point": -0.15, "spin–orbit": -0.05}, "dissociation_energy_of_Pt(acac)2⁺_into_these_in_ωB97M-V_eV": 4.33}, {"dissociative ionisation": "e⁻ + Pt(acac)2 → Pt(acac) + acac⁺ (rearranged) + 2 e⁻", "eV": {"ωB97M-V": 13.02, "PBE0-D3(BJ)": 13.2, "r²SCAN-D4": 13.46, "B2GP-PLYP-D3(BJ)": 13.35}, "agreement": "They agree on its sign, and span 0.44 eV (3% of ωB97M-V's).", "of_which_eV": {"zero-point": -0.15, "spin–orbit": 0.05}, "dissociation_energy_of_Pt(acac)2⁺_into_these_in_ωB97M-V_eV": 5.55}, {"dissociative attachment": "e⁻ + Pt(acac)2 → Pt(acac)⁻ + acac", "eV": {"ωB97M-V": 3.65, "PBE0-D3(BJ)": 3.69, "r²SCAN-D4": 3.7, "B2GP-PLYP-D3(BJ)": 3.85}, "agreement": "They agree on its sign, and span 0.20 eV (5% of ωB97M-V's).", "of_which_eV": {"zero-point": -0.22, "spin–orbit": 0.0}, "dissociation_energy_of_Pt(acac)2⁻_into_these_in_ωB97M-V_eV": 3.68}, {"dissociative attachment": "e⁻ + Pt(acac)2 → Pt(acac) + acac⁻", "eV": {"ωB97M-V": 2.03, "PBE0-D3(BJ)": 2.15, "r²SCAN-D4": 2.33, "B2GP-PLYP-D3(BJ)": 2.22}, "agreement": "They agree on its sign, and span 0.30 eV (15% of ωB97M-V's).", "of_which_eV": {"zero-point": -0.17, "spin–orbit": 0.05}, "dissociation_energy_of_Pt(acac)2⁻_into_these_in_ωB97M-V_eV": 2.05}, {"ion pair": "e⁻ + Pt(acac)2 → Pt(acac)⁺ + acac⁻ + e⁻", "eV": {"ωB97M-V": 9.09, "PBE0-D3(BJ)": 9.08, "r²SCAN-D4": 9.15, "B2GP-PLYP-D3(BJ)": 9.21}, "agreement": "They agree on its sign, and span 0.13 eV (1% of ωB97M-V's).", "of_which_eV": {"zero-point": -0.14, "spin–orbit": -0.05}}]}], "notes": ["In ωB97M-V the lowest dissociative ionisation here is e⁻ + Pt(acac)2 → Pt(acac)⁺ + acac + 2 e⁻, at 11.80 eV. It's the lowest in the other methods too.", "In ωB97M-V the lowest dissociative attachment here is e⁻ + Pt(acac)2 → Pt(acac) + acac⁻, at 2.03 eV. It's the lowest in the other methods too."]}, "structures": [{"species": "Pt(acac)2", "spin": "singlet", "in_ωB97X-D3(BJ)": {"parts": [{"part": "Pt", "count": 1, "Hirshfeld_charge_e": 0.34}, {"part": "acac", "count": 2, "distances_Å": {"Pt–O": [1.989, 1.989]}, "Hirshfeld_charge_e": -0.17}], "angles_degrees": {"O–Pt–O": [85, 95, 180]}, "zero_point_energy_eV": 6.239, "atoms_Å": "Pt 0.000 0.000 0.000; C -0.218 0.030 4.250; C -0.479 -0.385 2.823; O 0.147 0.311 1.959; C -1.351 -1.454 2.560; C -1.692 -1.954 1.291; C -2.649 -3.115 1.180; O -1.269 -1.522 0.170; H -0.761 -0.591 4.973; H -0.513 1.083 4.376; H 0.863 -0.033 4.450; H -1.805 -1.944 3.421; H -2.151 -3.939 0.647; H -2.995 -3.468 2.160; H -3.515 -2.808 0.573; C 2.654 3.111 -1.180; C 1.696 1.951 -1.291; O 1.270 1.521 -0.170; C 1.356 1.450 -2.559; C 0.482 0.382 -2.823; C 0.222 -0.034 -4.250; O -0.148 -0.311 -1.959; H 3.012 3.454 -2.159; H 3.511 2.810 -0.559; H 2.150 3.942 -0.662; H 1.814 1.936 -3.420; H -0.857 0.044 -4.454; H 0.503 -1.090 -4.373; H 0.776 0.579 -4.972"}}, {"species": "Pt(acac)2⁺", "spin": "doublet", "⟨S²⟩_in_ωB97M-V": 0.76, "starts_relaxed": {"by the learned potential": 28, "by DFT": 2}, "in_ωB97X-D3(BJ)": {"parts": [{"part": "Pt", "count": 1, "Hirshfeld_charge_e": 0.59, "Hirshfeld_spin": 0.49}, {"part": "acac", "count": 2, "distances_Å": {"Pt–O": [1.944, 1.944]}, "Hirshfeld_charge_e": 0.21, "Hirshfeld_spin": 0.25}], "angles_degrees": {"O–Pt–O": [87, 93, 180]}, "zero_point_energy_eV": 6.204, "atoms_Å": "Pt 0.000 0.000 0.000; C -0.319 0.267 4.216; C -0.538 -0.280 2.838; O 0.048 0.388 1.904; C -1.320 -1.424 2.624; C -1.581 -2.008 1.376; C -2.434 -3.233 1.253; O -1.130 -1.561 0.253; H -0.827 -0.331 4.982; H -0.687 1.304 4.253; H 0.761 0.295 4.424; H -1.762 -1.898 3.499; H -1.851 -4.030 0.765; H -2.794 -3.584 2.227; H -3.292 -3.009 0.600; C 0.310 -0.263 -4.217; C 0.532 0.283 -2.839; O -0.049 -0.389 -1.904; C 1.312 1.428 -2.625; C 1.577 2.010 -1.377; C 2.427 3.237 -1.255; O 1.131 1.560 -0.254; H 0.820 0.334 -4.983; H -0.770 -0.285 -4.425; H 0.673 -1.301 -4.254; H 1.750 1.905 -3.502; H 3.291 3.012 -0.610; H 1.846 4.030 -0.759; H 2.780 3.593 -2.230"}}, {"species": "Pt(acac)2⁻", "spin": "doublet", "⟨S²⟩_in_ωB97M-V": 0.78, "spins_relaxed": ["doublet", "quartet"], "starts_relaxed": {"by the learned potential": 24, "by DFT": 4}, "in_ωB97X-D3(BJ)": {"parts": [{"part": "Pt", "count": 1, "Hirshfeld_charge_e": 0.36, "Hirshfeld_spin": 0.02}, {"part": "acac", "count": 1, "distances_Å": {"Pt–O": [1.972, 1.972]}, "Hirshfeld_charge_e": -0.96, "Hirshfeld_spin": 0.97}, {"part": "acac", "count": 1, "distances_Å": {"Pt–O": [2.029, 2.03]}, "Hirshfeld_charge_e": -0.4, "Hirshfeld_spin": 0.01}], "angles_degrees": {"O–Pt–O": [85, 93, 97, 178]}, "zero_point_energy_eV": 6.115, "atoms_Å": "Pt 0.000 0.000 0.000; C -3.458 -2.128 1.249; C -2.119 -1.448 1.354; O -1.799 -0.771 0.245; C -1.331 -1.536 2.507; C -0.074 -0.965 2.736; C 0.662 -1.151 4.036; O 0.604 -0.206 1.866; H -3.712 -2.669 2.175; H -3.472 -2.849 0.408; H -4.261 -1.393 1.045; H -1.743 -2.135 3.327; H 0.871 -0.176 4.517; H 0.086 -1.769 4.743; H 1.644 -1.635 3.869; C 3.628 1.814 -1.427; C 2.219 1.252 -1.429; O 1.831 0.820 -0.308; C 1.486 1.256 -2.635; C 0.171 0.772 -2.812; C -0.461 0.858 -4.188; O -0.573 0.258 -1.930; H 3.937 2.184 -2.415; H 4.326 1.029 -1.096; H 3.686 2.634 -0.694; H 1.982 1.670 -3.514; H -1.389 1.447 -4.121; H -0.739 -0.156 -4.518; H 0.208 1.313 -4.932"}}], "run_times": ["ωB97X-D3(BJ) relaxations of a neutral species, with its vibrations, and its single points in four functionals and with spin–orbit coupling, and its ions at that structure, its Hartree–Fock orbitals and its dipole in small fields, in PySCF (29 atoms): 4,004 s on 16 vCPUs (AMD EPYC).", "search over the ions' shapes, conformers and spins, with the learned potential OrbMol-v2, 3 runs (14 to 29 atoms): 57 to 151 s each on 4 vCPUs (AMD EPYC).", "ωB97X-D3(BJ) relaxations of a cation, with its vibrations, and its single points in four functionals and with spin–orbit coupling, in PySCF (29 atoms): 3,672 s on 16 vCPUs (AMD EPYC).", "ωB97X-D3(BJ) relaxations of an anion, with its vibrations, and its single points in four functionals and with spin–orbit coupling, in PySCF (29 atoms): 8,157 s on 16 vCPUs (Intel Xeon).", "ωB97X-D3(BJ) relaxations of a neutral species, with its vibrations, and its single points in four functionals and with spin–orbit coupling, and its ions at that structure, its Hartree–Fock orbitals and its dipole in small fields, in PySCF, 2 runs (14 to 15 atoms): 653 to 1,753 s each on 8 vCPUs (AMD EPYC).", "ωB97X-D3(BJ) relaxations of a cation, with its vibrations, and its single points in four functionals and with spin–orbit coupling, in PySCF, 2 runs (14 to 15 atoms): 431 to 922 s each on 8 vCPUs (AMD EPYC).", "ωB97X-D3(BJ) relaxations of an anion, with its vibrations, and its single points in four functionals and with spin–orbit coupling, in PySCF, 2 runs (14 to 15 atoms): 517 to 1,774 s each on 8 vCPUs (AMD EPYC, Intel Xeon)."]}